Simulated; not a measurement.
{"material": "amorphous Al₀.₅Hf₀.₅O₁.₅N₀.₁₇ on GaP", "family": "amorphous insulators on silicon, germanium and other cubic channels", "design": {"channel": "GaP", "host": "Hf", "guest": "Al", "share": 0.5, "nitrogen": 0.1}, "what": "one periodic stack of amorphous Al₀.₅Hf₀.₅O₁.₅N₀.₁₇ and GaP(001), with two interfaces", "formula": "Al24Ga48Hf24N10O81P40", "method": "A stack is periodic, with two abrupt interfaces on GaP(001), and has no native oxide, interlayer, hydrogen or fixed charge. Both of the channel's faces end in Ga. The insulator has just enough extra anions to take the electrons of the faces' cut bonds. The insulator was melted and quenched between the faces by the learned potential PET-MAD, with every mass set to 25 u, under restraints that keep the channel whole, its back bonds free of anions, the anions apart and the film unpolarised. Then r²SCAN relaxed it for up to about eight steps at one k-point, with the channel's inner planes held, and lined up the two sides by the potentials at their atoms. The insulator's edges are medians over 6 cells of the glass alone, which PET-MAD quenched and r²SCAN relaxed. They are from PBE0 with 1/ε∞ of exact exchange, in one snapshot of PET-MAD's zero-point and 300 K vibrations. The channel's edges are HSE06's at r²SCAN's lattice, with the valence edge raised as spin–orbit coupling raises r²SCAN's. The code is our DFT code, but for the channel's lattice and spin–orbit shift and the glass's ε∞, which are VASP's.", "check_against_measurements": {"summary": "This method failed its check, against internal photoemission from one group on 12 channels and photoemission from seven groups on silicon. Between channels, a change in the insulator's conduction edge over the channel's valence edge was 0.68 eV off (root mean square), where 0.5 was allowed and predicting no change gives 0.70. A change of insulator was 0.69 eV off for electrons, against 0.64, and 0.87 for holes, against 0.92. Without silica, both were about twice as far off as predicting no change. Against internal photoemission, the conduction edges of insulators other than silica lay 0.5 eV too low on silicon, on average, and 0.5 eV too high on germanium. Barriers for holes were 0.7 eV too high on average, and Al₂O₃'s and HfO₂'s on silicon 0.9 to 2.3 eV too high. Nine of the alloy channels weren't compared, SiGe among them. The channel's gap, which the barrier for electrons subtracts, is unchecked, as are the density, the permittivity and the bonds.", "properties": {}}, "caveats": ["The potential feels no long-range field, and it sets where the ions near the interface end up, and so the interface's dipole. Melting eight pairs again in r²SCAN moved their mean barriers by up to 0.7 eV, and the standard errors leave that out.", "A stack has a gap if r²SCAN gives it over 0.3 eV at its one k-point. The others are averaged in, and the mean is unsound if they are the majority.", "By our own rule, a cell is partly crystallised if its cations' strongest Bragg peak is over half a perfect crystal's. Glassy ones have 0.15 to 0.4 of it, and some lie between.", "The hybrid's gaps of these glasses can miss those of real films by about 2 eV either way. Silica's is 9.9 eV against a measured 8.9 (Afanas'ev and Stesmans, 2000)."], "against_photoemission": "This very pair wasn't compared. In the check's Al₂O₃ on GaP, the insulator's conduction edge over the channel's valence edge is 0.21 eV below one group's measured value, and the barrier for holes is 1.27 eV above what follows from that group's gap of the insulator. Nitrogen moves the valence edge, and this design may miss by another amount.", "this_stack": {"electron_barrier_ev": 1.689, "hole_barrier_ev": 1.824, "r2scan_gap_at_one_k_point_ev": 2.111}, "mean_of_all_stacks": {"electron_barrier_ev": 1.646, "hole_barrier_ev": 1.864, "percent_with_a_gap": 100.0}, "partly_crystallised": false, "strongest_bragg_peak_of_the_cations": 0.201, "mean_atom_of_the_channel_faces": {"bonds_to_insulator_anions": 1.938, "bonds_to_insulator_cations": 0.125, "bonds_along_the_face": 0.0, "share_with_under_four_bonds": 0.062}, "largest_force_left_ev_angstrom": 0.095, "quench_ps": 13.8, "structure_from_learned_potential": {"lattice_angstrom": [[10.9, 0.0, 0.0], [0.0, 10.9, 0.0], [0.0, 0.0, 29.831]], "sites_fractional": [["Ga", 0.9915, 0.0153, 0.4599], ["Ga", 0.2437, 0.2293, 0.4514], ["Ga", 0.0332, 0.5194, 0.4543], ["Ga", 0.2423, 0.754, 0.4481], ["Ga", 0.5327, 0.0231, 0.4594], ["Ga", 0.7452, 0.2491, 0.4631], ["Ga", 0.5176, 0.5206, 0.4617], ["Ga", 0.7766, 0.727, 0.4608], ["P", 0.1328, 0.3735, 0.4114], ["P", 0.3845, 0.1167, 0.4114], ["P", 0.1077, 0.8829, 0.4107], ["P", 0.3798, 0.6225, 0.4121], ["P", 0.6268, 0.3796, 0.4162], ["P", 0.8687, 0.1335, 0.4126], ["P", 0.6429, 0.8728, 0.4174], ["P", 0.8836, 0.6135, 0.4085], ["Ga", 0.9984, 0.251, 0.3659], ["Ga", 0.2476, 0.9975, 0.3663], ["Ga", 0.997, 0.7509, 0.3646], ["Ga", 0.2565, 0.5015, 0.3651], ["Ga", 0.5019, 0.2529, 0.3671], ["Ga", 0.7507, 0.9992, 0.3668], ["Ga", 0.5068, 0.7551, 0.3688], ["Ga", 0.7486, 0.4967, 0.3656], ["P", 0.125, 0.125, 0.3197], ["P", 0.375, 0.375, 0.3197], ["P", 0.125, 0.625, 0.3197], ["P", 0.375, 0.875, 0.3197], ["P", 0.625, 0.125, 0.3197], ["P", 0.875, 0.375, 0.3197], ["P", 0.625, 0.625, 0.3197], ["P", 0.875, 0.875, 0.3197], ["Ga", 0.0, 0.0, 0.274], ["Ga", 0.25, 0.25, 0.274], ["Ga", 0.0, 0.5, 0.274], ["Ga", 0.25, 0.75, 0.274], ["Ga", 0.5, 0.0, 0.274], ["Ga", 0.75, 0.25, 0.274], ["Ga", 0.5, 0.5, 0.274], ["Ga", 0.75, 0.75, 0.274], ["P", 0.125, 0.375, 0.2284], ["P", 0.375, 0.125, 0.2284], ["P", 0.125, 0.875, 0.2284], ["P", 0.375, 0.625, 0.2284], ["P", 0.625, 0.375, 0.2284], ["P", 0.875, 0.125, 0.2284], ["P", 0.625, 0.875, 0.2284], ["P", 0.875, 0.625, 0.2284], ["Ga", 0.0, 0.25, 0.1827], ["Ga", 0.25, 0.0, 0.1827], ["Ga", 0.0, 0.75, 0.1827], ["Ga", 0.25, 0.5, 0.1827], ["Ga", 0.5, 0.25, 0.1827], ["Ga", 0.75, 0.0, 0.1827], ["Ga", 0.5, 0.75, 0.1827], ["Ga", 0.75, 0.5, 0.1827], ["P", 0.125, 0.125, 0.137], ["P", 0.375, 0.375, 0.137], ["P", 0.125, 0.625, 0.137], ["P", 0.375, 0.875, 0.137], ["P", 0.625, 0.125, 0.137], ["P", 0.875, 0.375, 0.137], ["P", 0.625, 0.625, 0.137], ["P", 0.875, 0.875, 0.137], ["Ga", 0.004, 0.9992, 0.0888], ["Ga", 0.2511, 0.2486, 0.0892], ["Ga", 0.9964, 0.5026, 0.0905], ["Ga", 0.2438, 0.7538, 0.0911], ["Ga", 0.4964, 0.0044, 0.0937], ["Ga", 0.7564, 0.2469, 0.0897], ["Ga", 0.5043, 0.4953, 0.0931], ["Ga", 0.7578, 0.7442, 0.0918], ["P", 0.1196, 0.3767, 0.0447], ["P", 0.3802, 0.1206, 0.0426], ["P", 0.1286, 0.8785, 0.0397], ["P", 0.3716, 0.6157, 0.0505], ["P", 0.6315, 0.3811, 0.0461], ["P", 0.8785, 0.1177, 0.0412], ["P", 0.6231, 0.8706, 0.052], ["P", 0.8766, 0.6275, 0.0406], ["Ga", 0.9823, 0.2712, 0.9968], ["Ga", 0.2898, 0.969, 0.9939], ["Ga", 0.0167, 0.7369, 0.9928], ["Ga", 0.2338, 0.5158, 0.0019], ["Ga", 0.535, 0.2296, 0.0047], ["Ga", 0.7226, 0.9992, 0.0024], ["Ga", 0.4718, 0.7675, 0.0142], ["Ga", 0.7485, 0.4997, 0.9943], ["O", 0.4756, 0.0499, 0.918], ["Hf", 0.0225, 0.2589, 0.7901], ["O", 0.8571, 0.9168, 0.6035], ["O", 0.7589, 0.8814, 0.6935], ["O", 0.0243, 0.5035, 0.9201], ["O", 0.3318, 0.0471, 0.6448], ["O", 0.9273, 0.4168, 0.7807], ["Al", 0.3821, 0.887, 0.5255], ["O", 0.915, 0.0862, 0.6746], ["O", 0.72, 0.0328, 0.871], ["Hf", 0.2804, 0.6468, 0.9141], ["Hf", 0.8462, 0.4283, 0.9092], ["Al", 0.6445, 0.2487, 0.7055], ["O", 0.3989, 0.4057, 0.7933], ["O", 0.9753, 0.8527, 0.7309], ["O", 0.855, 0.2892, 0.513], ["Al", 0.3731, 0.6641, 0.5885], ["O", 0.1336, 0.6483, 0.4788], ["O", 0.9276, 0.7513, 0.9371], ["O", 0.1409, 0.2342, 0.6664], ["Hf", 0.4211, 0.2205, 0.7872], ["Al", 0.4773, 0.1047, 0.6306], ["Al", 0.838, 0.8711, 0.5459], ["Hf", 0.8067, 0.5045, 0.6402], ["O", 0.0707, 0.2926, 0.8505], ["O", 0.1981, 0.7241, 0.6829], ["O", 0.4635, 0.6889, 0.9038], ["Hf", 0.5154, 0.5133, 0.6742], ["O", 0.9499, 0.6535, 0.6498], ["Al", 0.97, 0.0211, 0.6256], ["O", 0.5131, 0.0516, 0.7737], ["O", 0.3744, 0.4068, 0.6776], ["O", 0.1255, 0.0276, 0.8729], ["N", 0.0117, 0.1434, 0.5828], ["O", 0.6237, 0.1555, 0.4892], ["O", 0.3009, 0.2703, 0.509], ["Hf", 0.1581, 0.3889, 0.8966], ["Al", 0.8402, 0.5373, 0.8041], ["Hf", 0.6763, 0.8572, 0.6293], ["O", 0.6431, 0.6279, 0.4832], ["Al", 0.4736, 0.6695, 0.7563], ["Hf", 0.6096, 0.5876, 0.8766], ["Al", 0.3405, 0.5521, 0.8152], ["O", 0.4733, 0.2159, 0.5831], ["O", 0.8666, 0.5063, 0.7058], ["O", 0.507, 0.9891, 0.5195], ["O", 0.0687, 0.102, 0.7478], ["Al", 0.2479, 0.9381, 0.6113], ["O", 0.5035, 0.6032, 0.8143], ["Al", 0.5664, 0.4499, 0.7885], ["Hf", 0.1528, 0.7573, 0.7472], ["O", 0.573, 0.9975, 0.6023], ["Al", 0.0667, 0.2822, 0.6162], ["N", 0.2963, 0.4733, 0.9465], ["N", 0.5406, 0.1969, 0.8436], ["O", 0.5097, 0.59, 0.6091], ["O", 0.1685, 0.8789, 0.8004], ["O", 0.4797, 0.4767, 0.5224], ["Al", 0.5902, 0.1064, 0.5508], ["Hf", 0.3206, 0.0822, 0.8819], ["Al", 0.41, 0.3766, 0.9186], ["O", 0.1154, 0.9647, 0.6443], ["N", 0.2405, 0.5313, 0.8627], ["O", 0.5018, 0.4493, 0.8809], ["O", 0.714, 0.6621, 0.6594], ["N", 0.7134, 0.5392, 0.9335], ["Hf", 0.3626, 0.9063, 0.7929], ["O", 0.6987, 0.4794, 0.8241], ["Al", 0.3635, 0.8045, 0.6798], ["O", 0.7337, 0.1423, 0.5715], ["O", 0.1312, 0.3641, 0.7477], ["O", 0.6934, 0.789, 0.566], ["Hf", 0.8649, 0.7068, 0.7094], ["N", 0.7514, 0.51, 0.5729], ["Al", 0.0177, 0.4745, 0.7281], ["O", 0.3064, 0.0901, 0.8132], ["O", 0.5214, 0.8752, 0.6723], ["Hf", 0.1767, 0.1378, 0.5432], ["Hf", 0.3662, 0.3672, 0.5617], ["Al", 0.8771, 0.4241, 0.5481], ["O", 0.8936, 0.5791, 0.8583], ["O", 0.8019, 0.6835, 0.7778], ["O", 0.1594, 0.6571, 0.9731], ["O", 0.8723, 0.1512, 0.795], ["O", 0.7252, 0.1197, 0.7317], ["O", 0.6895, 0.7784, 0.8654], ["Hf", 0.8257, 0.8987, 0.9067], ["Hf", 0.2017, 0.0799, 0.6984], ["O", 0.1157, 0.1287, 0.4796], ["Hf", 0.1263, 0.6204, 0.6342], ["O", 0.9798, 0.5089, 0.5146], ["O", 0.2257, 0.0485, 0.9451], ["O", 0.3062, 0.2651, 0.8932], ["O", 0.3927, 0.901, 0.8597], ["Al", 0.0875, 0.882, 0.8506], ["O", 0.9371, 0.0102, 0.9367], ["O", 0.4332, 0.6678, 0.6961], ["O", 0.655, 0.1327, 0.9767], ["O", 0.6661, 0.3827, 0.6691], ["O", 0.3102, 0.206, 0.7277], ["N", 0.3086, 0.6863, 0.7772], ["O", 0.5502, 0.135, 0.6814], ["O", 0.8923, 0.01, 0.5141], ["O", 0.9217, 0.8544, 0.8465], ["O", 0.0276, 0.6273, 0.7476], ["Al", 0.8723, 0.1497, 0.5465], ["O", 0.3236, 0.7938, 0.6209], ["O", 0.5943, 0.2962, 0.7608], ["O", 0.0907, 0.6981, 0.575], ["O", 0.6838, 0.8932, 0.95], ["O", 0.1171, 0.4689, 0.6751], ["O", 0.7408, 0.9386, 0.782], ["O", 0.7713, 0.277, 0.8891], ["O", 0.5723, 0.5399, 0.7388], ["Al", 0.9978, 0.6533, 0.8956], ["O", 0.2926, 0.9121, 0.7228], ["Hf", 0.6177, 0.6195, 0.551], ["O", 0.5133, 0.2893, 0.9479], ["Al", 0.0237, 0.6702, 0.5238], ["Al", 0.2304, 0.3488, 0.6983], ["Hf", 0.6039, 0.9621, 0.7239], ["O", 0.9501, 0.3947, 0.6041], ["N", 0.3969, 0.8471, 0.9675], ["Al", 0.7808, 0.8092, 0.8155], ["Hf", 0.6231, 0.1794, 0.9044], ["O", 0.1276, 0.7509, 0.8847], ["O", 0.2796, 0.532, 0.5914], ["O", 0.8628, 0.376, 0.9753], ["Hf", 0.8971, 0.0249, 0.7347], ["O", 0.4359, 0.7391, 0.5433], ["O", 0.3437, 0.8684, 0.4702], ["O", 0.206, 0.2933, 0.5844], ["N", 0.2603, 0.9794, 0.5541], ["Al", 0.0741, 0.0861, 0.9258], ["N", 0.8908, 0.7604, 0.5062], ["Hf", 0.6887, 0.1168, 0.8071], ["O", 0.0606, 0.2423, 0.942], ["O", 0.5178, 0.8258, 0.7631], ["Hf", 0.5171, 0.8706, 0.9134]]}, "structure_after_r2scan": {"lattice_angstrom": [[10.9, 0.0, 0.0], [0.0, 10.9, 0.0], [0.0, 0.0, 29.831]], "sites_fractional": [["Ga", 0.9866, 0.0136, 0.4601], ["Ga", 0.2394, 0.2287, 0.4516], ["Ga", 0.0305, 0.5198, 0.4539], ["Ga", 0.2404, 0.754, 0.4481], ["Ga", 0.5278, 0.0231, 0.4592], ["Ga", 0.7421, 0.248, 0.4624], ["Ga", 0.5138, 0.5203, 0.4613], ["Ga", 0.7725, 0.7273, 0.4605], ["P", 0.1303, 0.3735, 0.4112], ["P", 0.3817, 0.118, 0.4111], ["P", 0.1055, 0.883, 0.4108], ["P", 0.3772, 0.6224, 0.4117], ["P", 0.6249, 0.3799, 0.4157], ["P", 0.8667, 0.1327, 0.412], ["P", 0.6398, 0.8732, 0.4175], ["P", 0.8812, 0.6141, 0.4081], ["Ga", 0.9975, 0.2501, 0.3658], ["Ga", 0.2467, 0.997, 0.3664], ["Ga", 0.9964, 0.7503, 0.3645], ["Ga", 0.2549, 0.5006, 0.365], ["Ga", 0.5012, 0.2525, 0.367], ["Ga", 0.7494, 0.9982, 0.3667], ["Ga", 0.5055, 0.7545, 0.3687], ["Ga", 0.7474, 0.4961, 0.3654], ["P", 0.125, 0.125, 0.3197], ["P", 0.375, 0.375, 0.3197], ["P", 0.125, 0.625, 0.3197], ["P", 0.375, 0.875, 0.3197], ["P", 0.625, 0.125, 0.3197], ["P", 0.875, 0.375, 0.3197], ["P", 0.625, 0.625, 0.3197], ["P", 0.875, 0.875, 0.3197], ["Ga", 0.0, 0.0, 0.274], ["Ga", 0.25, 0.25, 0.274], ["Ga", 0.0, 0.5, 0.274], ["Ga", 0.25, 0.75, 0.274], ["Ga", 0.5, 0.0, 0.274], ["Ga", 0.75, 0.25, 0.274], ["Ga", 0.5, 0.5, 0.274], ["Ga", 0.75, 0.75, 0.274], ["P", 0.125, 0.375, 0.2284], ["P", 0.375, 0.125, 0.2284], ["P", 0.125, 0.875, 0.2284], ["P", 0.375, 0.625, 0.2284], ["P", 0.625, 0.375, 0.2284], ["P", 0.875, 0.125, 0.2284], ["P", 0.625, 0.875, 0.2284], ["P", 0.875, 0.625, 0.2284], ["Ga", 0.0, 0.25, 0.1827], ["Ga", 0.25, 0.0, 0.1827], ["Ga", 0.0, 0.75, 0.1827], ["Ga", 0.25, 0.5, 0.1827], ["Ga", 0.5, 0.25, 0.1827], ["Ga", 0.75, 0.0, 0.1827], ["Ga", 0.5, 0.75, 0.1827], ["Ga", 0.75, 0.5, 0.1827], ["P", 0.125, 0.125, 0.137], ["P", 0.375, 0.375, 0.137], ["P", 0.125, 0.625, 0.137], ["P", 0.375, 0.875, 0.137], ["P", 0.625, 0.125, 0.137], ["P", 0.875, 0.375, 0.137], ["P", 0.625, 0.625, 0.137], ["P", 0.875, 0.875, 0.137], ["Ga", 0.0028, 0.0001, 0.0886], ["Ga", 0.25, 0.2492, 0.0891], ["Ga", 0.9954, 0.5027, 0.0901], ["Ga", 0.2431, 0.7541, 0.0907], ["Ga", 0.4961, 0.004, 0.0931], ["Ga", 0.7548, 0.2478, 0.0896], ["Ga", 0.5025, 0.4965, 0.0929], ["Ga", 0.7563, 0.7452, 0.0916], ["P", 0.1174, 0.3755, 0.0442], ["P", 0.3777, 0.1207, 0.0423], ["P", 0.1258, 0.8775, 0.0396], ["P", 0.3684, 0.6147, 0.0496], ["P", 0.6282, 0.3802, 0.0458], ["P", 0.8754, 0.118, 0.0409], ["P", 0.6216, 0.8702, 0.0509], ["P", 0.8736, 0.6269, 0.0403], ["Ga", 0.9783, 0.271, 0.9962], ["Ga", 0.2853, 0.9701, 0.9936], ["Ga", 0.013, 0.7362, 0.9921], ["Ga", 0.2287, 0.516, 0.0008], ["Ga", 0.5319, 0.2287, 0.0037], ["Ga", 0.7208, 0.999, 0.0007], ["Ga", 0.4675, 0.7679, 0.0133], ["Ga", 0.7435, 0.4999, 0.9939], ["O", 0.4675, 0.05, 0.9165], ["Hf", 0.0153, 0.2568, 0.7888], ["O", 0.85, 0.9185, 0.6024], ["O", 0.751, 0.8807, 0.6922], ["O", 0.0192, 0.5024, 0.9195], ["O", 0.3247, 0.045, 0.6434], ["O", 0.9203, 0.4152, 0.7799], ["Al", 0.3765, 0.8883, 0.5248], ["O", 0.9057, 0.0871, 0.6735], ["O", 0.7113, 0.0311, 0.8703], ["Hf", 0.2743, 0.6463, 0.9131], ["Hf", 0.8412, 0.4267, 0.9098], ["Al", 0.6345, 0.2471, 0.7046], ["O", 0.3891, 0.4054, 0.7923], ["O", 0.9672, 0.8513, 0.7295], ["O", 0.8528, 0.2892, 0.5115], ["Al", 0.3665, 0.6648, 0.5875], ["O", 0.13, 0.6488, 0.4782], ["O", 0.9216, 0.7499, 0.9366], ["O", 0.1348, 0.2326, 0.6652], ["Hf", 0.4132, 0.2194, 0.7872], ["Al", 0.4702, 0.1031, 0.6298], ["Al", 0.832, 0.871, 0.5452], ["Hf", 0.7991, 0.5014, 0.6393], ["O", 0.0706, 0.2893, 0.8482], ["O", 0.1916, 0.7244, 0.6822], ["O", 0.4574, 0.689, 0.9037], ["Hf", 0.5088, 0.5138, 0.6734], ["O", 0.9436, 0.6536, 0.6494], ["Al", 0.9629, 0.0222, 0.6249], ["O", 0.5057, 0.0512, 0.7731], ["O", 0.3679, 0.4062, 0.676], ["O", 0.1147, 0.0237, 0.873], ["N", 0.0063, 0.1438, 0.5819], ["O", 0.6198, 0.1551, 0.488], ["O", 0.2957, 0.2706, 0.5088], ["Hf", 0.1522, 0.3875, 0.8953], ["Al", 0.8323, 0.5343, 0.8039], ["Hf", 0.6695, 0.8576, 0.6283], ["O", 0.6385, 0.6279, 0.4824], ["Al", 0.4662, 0.669, 0.7554], ["Hf", 0.6012, 0.5858, 0.8759], ["Al", 0.3313, 0.5526, 0.8139], ["O", 0.4664, 0.2156, 0.5826], ["O", 0.861, 0.5018, 0.7042], ["O", 0.5007, 0.9916, 0.5194], ["O", 0.0605, 0.1008, 0.7462], ["Al", 0.2389, 0.9372, 0.6103], ["O", 0.494, 0.6022, 0.8133], ["Al", 0.5572, 0.4492, 0.7876], ["Hf", 0.1434, 0.7577, 0.746], ["O", 0.57, 0.9994, 0.6015], ["Al", 0.0606, 0.2831, 0.6155], ["N", 0.2889, 0.4716, 0.9452], ["N", 0.5375, 0.1992, 0.8421], ["O", 0.5033, 0.5909, 0.6083], ["O", 0.1595, 0.8789, 0.7995], ["O", 0.4734, 0.4768, 0.5215], ["Al", 0.5853, 0.1092, 0.5503], ["Hf", 0.309, 0.0791, 0.882], ["Al", 0.403, 0.3742, 0.9176], ["O", 0.1071, 0.9639, 0.6436], ["N", 0.233, 0.5312, 0.862], ["O", 0.4938, 0.4484, 0.8802], ["O", 0.7069, 0.6587, 0.6584], ["N", 0.7077, 0.5387, 0.9328], ["Hf", 0.3534, 0.9027, 0.7928], ["O", 0.6897, 0.4782, 0.8228], ["Al", 0.3561, 0.8044, 0.679], ["O", 0.7275, 0.1499, 0.5706], ["O", 0.1238, 0.3619, 0.7461], ["O", 0.6881, 0.7881, 0.565], ["Hf", 0.8568, 0.7048, 0.7083], ["N", 0.7458, 0.5094, 0.5714], ["Al", 0.0109, 0.472, 0.727], ["O", 0.2982, 0.0895, 0.8133], ["O", 0.5136, 0.874, 0.671], ["Hf", 0.1715, 0.1385, 0.5428], ["Hf", 0.3595, 0.3682, 0.5618], ["Al", 0.8724, 0.4237, 0.5471], ["O", 0.8868, 0.5765, 0.8578], ["O", 0.7965, 0.6804, 0.777], ["O", 0.156, 0.658, 0.9725], ["O", 0.865, 0.1502, 0.7938], ["O", 0.7166, 0.1191, 0.731], ["O", 0.6819, 0.7768, 0.8636], ["Hf", 0.8177, 0.8958, 0.9058], ["Hf", 0.1955, 0.0792, 0.6978], ["O", 0.1116, 0.1275, 0.4791], ["Hf", 0.1195, 0.6207, 0.6335], ["O", 0.9754, 0.5095, 0.5138], ["O", 0.2152, 0.0479, 0.9453], ["O", 0.3005, 0.2627, 0.8922], ["O", 0.3813, 0.8986, 0.8596], ["Al", 0.0785, 0.8795, 0.8496], ["O", 0.9253, 0.009, 0.937], ["O", 0.4251, 0.6672, 0.6953], ["O", 0.6509, 0.1319, 0.9757], ["O", 0.6575, 0.3813, 0.668], ["O", 0.3034, 0.2054, 0.7265], ["N", 0.3016, 0.6903, 0.7766], ["O", 0.5415, 0.1325, 0.6807], ["O", 0.884, 0.0109, 0.5133], ["O", 0.9133, 0.8524, 0.8453], ["O", 0.022, 0.6252, 0.7459], ["Al", 0.8663, 0.1507, 0.5458], ["O", 0.3165, 0.7939, 0.6199], ["O", 0.5828, 0.2973, 0.7587], ["O", 0.0846, 0.6999, 0.5745], ["O", 0.6762, 0.8905, 0.9491], ["O", 0.1111, 0.4676, 0.6736], ["O", 0.735, 0.9357, 0.7806], ["O", 0.7669, 0.2761, 0.8892], ["O", 0.5648, 0.5403, 0.738], ["Al", 0.9906, 0.651, 0.8951], ["O", 0.286, 0.9123, 0.7218], ["Hf", 0.6118, 0.6184, 0.5502], ["O", 0.5073, 0.2895, 0.9473], ["Al", 0.0192, 0.6706, 0.5232], ["Al", 0.2241, 0.3472, 0.6971], ["Hf", 0.5949, 0.9611, 0.723], ["O", 0.9443, 0.395, 0.6029], ["N", 0.3913, 0.8485, 0.9671], ["Al", 0.7737, 0.8067, 0.8141], ["Hf", 0.6163, 0.1805, 0.9033], ["O", 0.1194, 0.7488, 0.8834], ["O", 0.2732, 0.533, 0.5905], ["O", 0.8589, 0.3771, 0.9757], ["Hf", 0.8885, 0.0242, 0.7335], ["O", 0.4286, 0.74, 0.5422], ["O", 0.3419, 0.8704, 0.4689], ["O", 0.1999, 0.2949, 0.5839], ["N", 0.2517, 0.9785, 0.5527], ["Al", 0.063, 0.0837, 0.9256], ["N", 0.8876, 0.7621, 0.5052], ["Hf", 0.6813, 0.1139, 0.8065], ["O", 0.0516, 0.2412, 0.9405], ["O", 0.5102, 0.8249, 0.7621], ["Hf", 0.51, 0.872, 0.9127]]}, "definitions": "The barrier for holes is the channel's valence edge less the insulator's, and that for electrons is the insulator's conduction edge less the channel's. By our own rule, the glass's valence edge passes over one filled level for every 20 anions, which in oxides usually puts it 0.2 to 0.7 eV under the highest, and with nitrogen can put it further. Its conduction edge passes over up to as many empty levels that are spread over fewer than ten atoms.", "run_times": ["r²SCAN and HSE06 on the channel's crystal in our DFT code (8 atoms): 15 s on 16 vCPUs (AMD EPYC).", "melt, quench and vibrations of the glass with PET-MAD, 6 runs (112 atoms): 1,191 to 1,265 s each on 4 vCPUs (Intel Xeon).", "r²SCAN relaxation of the glass in our DFT code, 6 runs (112 atoms): 150 to 450 s each on 16 vCPUs (AMD EPYC).", "levels of the glass in our DFT code, once with HSE06 and twice with dielectric-dependent PBE0, 6 runs (112 atoms): 351 to 1,227 s each on 16 vCPUs (AMD EPYC, Intel Xeon).", "melt and quench of the insulator on the channel with PET-MAD, 10 runs (227 atoms): 668 to 1,456 s each on 16 vCPUs (AMD EPYC, Intel Xeon).", "r²SCAN relaxation of the stack in our DFT code, 10 runs (227 atoms): 194 to 784 s each on 16 vCPUs (AMD EPYC, Intel Xeon)."]}